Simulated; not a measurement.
{"material": "amorphous Fe₅₆B₃₅Ga₉", "nominal_atomic_percent": {"B": 35.0, "Fe": 56.0, "Ga": 9.0}, "how_its_cells_were_made": "The learned potential PET-OMat-S 1.0 cooled 4 melts of about 100 atoms (starting temperature 2500 to 2700 K) at 70 to 75 K/ps, with its pressure corrected to DFT's, to 45% of their starting temperature, and then to 300 K in a few ps. VASP, in r²SCAN at one k-point, with collinear spin from a ferromagnetic start, then relaxed each glass's atoms and volume at 0 K. So fast a quench leaves more disorder than a real glass has, and the composition may really crystallise or unmix.", "cell": "Number 3 of 4. One cell's values scatter about the glass's.", "atoms_in_the_cell": {"B": 35, "Fe": 56, "Ga": 9}, "structure": {"method": "A learned potential's quench, relaxed in r²SCAN by VASP.", "cubic_cell_side_angstrom": 9.92, "positions_angstrom": {"B": [[4.37, 0.4, 7.57], [7.8, 2.85, 6.23], [6.97, 6.88, 0.6], [5.42, 7.37, 8.59], [0.77, 4.66, 9.84], [9.2, 3.04, 3.58], [6.26, 7.39, 2.4], [8.69, 9.5, 4.24], [1.19, 1.45, 5.03], [1.05, 7.19, 3.6], [6.97, 1.07, 0.58], [0.81, 3.95, 3.19], [1.45, 1.51, 0.75], [3.8, 6.41, 5.91], [0.0, 0.95, 1.38], [9.48, 7.26, 2.53], [4.06, 5.66, 2.05], [3.46, 1.92, 8.19], [7.91, 6.66, 2.16], [9.28, 8.42, 8.43], [7.86, 5.63, 7.55], [4.66, 4.96, 0.58], [2.02, 4.96, 8.6], [4.26, 2.44, 1.13], [9.41, 3.6, 9.28], [2.71, 5.12, 5.45], [3.98, 9.09, 0.71], [4.65, 8.89, 9.03], [6.88, 1.85, 8.89], [1.01, 7.72, 1.01], [7.62, 7.05, 6.27], [0.93, 7.32, 5.36], [4.79, 7.78, 5.53], [8.46, 9.91, 0.95], [2.97, 1.95, 0.04]], "Fe": [[5.78, 6.3, 6.67], [3.97, 5.84, 8.31], [0.62, 9.44, 5.15], [3.75, 8.14, 7.27], [0.91, 1.74, 3.06], [8.95, 1.54, 5.1], [0.67, 5.68, 1.8], [6.25, 5.36, 1.88], [2.39, 3.4, 1.66], [6.24, 5.4, 9.09], [2.54, 0.98, 6.53], [0.54, 9.48, 9.84], [3.76, 3.66, 9.27], [8.3, 9.18, 6.37], [8.36, 1.18, 2.68], [5.04, 1.02, 9.55], [7.74, 8.77, 2.61], [4.73, 6.66, 3.71], [0.49, 9.15, 2.63], [0.72, 5.3, 4.89], [5.95, 3.23, 0.25], [2.79, 8.11, 4.79], [2.55, 5.42, 3.34], [2.77, 0.12, 8.98], [7.56, 7.38, 8.46], [4.65, 9.81, 5.54], [8.47, 5.27, 0.29], [8.83, 7.87, 0.62], [7.71, 3.58, 8.12], [0.01, 3.23, 1.36], [6.61, 1.36, 6.91], [2.79, 3.66, 7.0], [2.41, 3.18, 4.5], [6.07, 8.8, 7.15], [2.65, 7.78, 9.52], [4.6, 4.57, 5.17], [8.8, 5.03, 3.17], [2.64, 5.61, 0.56], [6.6, 8.06, 4.7], [4.82, 7.12, 0.75], [0.07, 4.8, 7.78], [1.98, 6.31, 6.95], [8.75, 1.82, 9.8], [9.51, 7.0, 6.86], [1.3, 2.63, 8.81], [6.29, 8.96, 0.64], [2.72, 7.73, 2.23], [3.19, 0.73, 1.71], [5.75, 1.44, 2.24], [7.79, 9.82, 8.83], [4.66, 3.7, 2.83], [2.84, 0.56, 4.08], [0.51, 6.72, 9.16], [7.07, 3.08, 4.32], [8.48, 4.69, 5.85], [8.94, 7.38, 4.52]], "Ga": [[4.8, 9.1, 2.97], [4.64, 2.2, 4.99], [6.73, 0.59, 4.48], [5.36, 3.68, 7.4], [0.51, 3.08, 6.26], [6.76, 5.55, 4.37], [1.38, 8.69, 7.43], [7.54, 3.33, 1.93], [9.69, 0.95, 7.59]]}}, "density": {"method": "The volume that VASP's r²SCAN gave after the learned potential's quench.", "known_error": "Against 31 measured amorphous metals it was 3% high on average, and its root-mean-square error in a change was 9%.", "g_per_cm3": 7.03}}